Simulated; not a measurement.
{"step": "IrCl3* → IrCl2* + Cl*", "covered_by": "Si*, 8 in the cell, or 7.8 a nm²", "face": "Ir(111)", "about": "Part of a network of reactions for the thermal atomic layer deposition of Ir on itself. The slab was cut from the crystal at rev-vdW-DF2's lattice (a = 3.859 Å), and is 11.1 Å thick, with its lowest 67% of atoms held. In rev-vdW-DF2's tests of this slab with Cl, CO and an adatom, a finer k-mesh than the energies' moved an energy of adsorption by up to 0.02 eV (1.0%), a wider cell (where the site was the same) by 0.05 eV (2.3%), and more held layers by 0.06 eV (2.9%), where the percentages are of those energies' mean size.", "method": "Plane-wave PAW DFT in our DFT code. rev-vdW-DF2 made the structures and vibrations, from starts that learned potentials proposed, and r²SCAN+rVV10, optB88-vdW and RPBE are single points on those structures. optB88-vdW is close kin to rev-vdW-DF2, so their agreement shows little. RPBE has no dispersion, so it binds large fragments too weakly, to the slab and to each other. A star marks what is adsorbed. Energies are electronic, with no zero-point energy unless they say so. PET-MAD ran with D3 dispersion. The slab is Ir96, with its lowest 64 atoms held, in a cell of 1.03 nm² by 30 Å, with a dipole correction. Its k-mesh is 2×2 shifted for structures and 3×3 shifted for energies, which are extrapolated from a Gaussian smearing of 0.2 eV. Each energy had a search for lower electronic states. rev-vdW-DF2's also tested for a magnet, and the other methods have spin only where it found one. In a bond or a structure the slab's atoms are marked (s) and the layer's (l), and z is from the slab's highest atom under the layer alone. Atoms count as bonded within 1.22 times the sum of their covalent radii plus 0.1 Å, and hollows of different stacking aren't told apart. Wavenumbers are with the slab held still, so by the reduced mass the stretch of a bond to one of its atoms is too low, by up to about half where that atom is much the lighter. The layer is held still too, so the stretch of a heavy atom's bond to one of its light atoms can be several times too low. The layer serves as the surface. Its atoms stay near their places in the lowest arrangement found in which all touch the slab, and none of the slab's moves by over about 1.8 Å. Each energy is taken against that layer alone. Whatever the equation names is added to the whole layer. Whether such a layer would form, or last at a process's temperature, isn't tested here. Each reactant and product is at its lowest found, in a cell of its own with the whole layer.", "the_layer_alone_in_rev-vdW-DF2": {"copies_by_their_bonds": {"Si to 3 Ir": 8}, "contacts_of_bonding_length_between_copies": {"Si–Si": 8}}, "search": "The learned potential PET-MAD began 18 scans and 40 guesses with the bonds half made, and refined the lowest. DFT tried 3 of its lowest paths, and a lower one may exist. Moves between sites are taken to be faster than the step.", "known_errors": ["Against 15 barriers of small molecules on Ru, Rh, Ir and NiAl, derived from measurements (three are those of functionals that match molecular beams, one of them RPBE), the mean absolute error was 0.41 eV (46% of the mean size) in rev-vdW-DF2, 0.50 (55%) in r²SCAN+rVV10, 0.35 (39%) in optB88-vdW and 0.16 (18%) in RPBE. On average rev-vdW-DF2 put the 7 from the gas 0.56 eV (77%) too low, the 5 splittings on the surface 0.29 eV (31%) too low and the 3 recombinations 0.28 eV (22%) too high. In rev-vdW-DF2, 29 differences between them of over 0.2 eV (0.87 on average) were 58% off, and 86% had the right sign. So rev-vdW-DF2 missed our pass mark (0.2 eV and 25%, with differences under 50% off and 85% right in sign). RPBE met it. Trends between faces are barely tested. No measured case had a halogen, a precursor or a large ligand, or was on Mo or a silicide.", "In all 26 whole reactions that were checked against tabulated enthalpies (of metal halides, carbonyls and RuO₄), all four methods put the way from the gaseous precursor to the film too far uphill, by a mean 1.6 to 1.9 eV a molecule (47% to 57% of the mean size). Their spread doesn't show this error, and how it's shared among the steps is unknown.", "That check is of clean faces. Among spectators only two values were checked, water's binding among O on Ru and CO's barrier to burning among O on Rh (with 0.44 of a layer, against the measured 0.5), and the mean absolute error was 0.18 eV (20% of the mean size) in rev-vdW-DF2, 0.33 (37%) in r²SCAN+rVV10, 0.18 (21%) in optB88-vdW and 0.27 (30%) in RPBE. These are too few for a pass.", "A lower arrangement may exist. A fragment that is no step's reactant has seldom had such a start.", "Of 161 random states and tops on covered faces, a search twice as long from another seed found one lower by over 0.1 eV for 29 (18%), by 1.12 eV at most, and only a higher one for 25. It found one for 1 of the 2 that had none.", "In 14 random cases with no spin in the narrower cells, VASP's r²SCAN+rVV10 gave the saddles' heights over their two ends within 0.008 eV of this program's on average (1.0% of their mean size), and 0.04 eV at worst."], "outcome": "The top is a saddle that was converged on DFT's forces, with a negative curvature along its mode. DFT relaxations from its two sides gave the structures before and after it. Those could stop at 0.05 eV/Å, so either may be a shelf and no true minimum.", "top_above_the_reactants_eV": {"covered": {"rev-vdW-DF2": 0.15, "r²SCAN+rVV10": 0.12, "optB88-vdW": 0.12, "RPBE": 0.05, "range": "0.10 eV, 91% of their mean size (0.03 eV without RPBE)"}}, "top_above_the_free_molecule_eV": {"covered": {"rev-vdW-DF2": -4.85, "r²SCAN+rVV10": -5.31, "optB88-vdW": -4.87, "RPBE": -3.78, "range": "1.53 eV, 33% of their mean size (0.46 eV without RPBE)", "signs": "agree"}, "clean": {"rev-vdW-DF2": -4.34, "r²SCAN+rVV10": -4.66, "optB88-vdW": -4.21, "RPBE": -2.62}}, "rise_of_the_top_from_the_clean_face_eV": {"rev-vdW-DF2": -0.51, "r²SCAN+rVV10": -0.65, "optB88-vdW": -0.66, "RPBE": -1.16, "range": "0.65 eV, 87% of their mean size (0.15 eV without RPBE)", "signs": "agree"}, "rates": {"about": "By transition-state theory, at kT/h over the highest in free energy of the top and the two sides, with no tunnelling, diffusion or count of equivalent paths. Where two fragments meet, a constant is per site, and is to be multiplied by both coverages. The adsorbate's atoms vibrate harmonically on a rigid slab, with imaginary modes and those under 50 cm⁻¹ raised to that, which understates the entropy of what is loosely bound. They leave out the layer's own vibrations and the entropy of its arrangements. The products apart have no energy here, so no rise to them is counted.", "°C": [200, 300, 400], "forward": {"rev-vdW-DF2_zero_point_change_to_the_top_eV": -0.01, "rev-vdW-DF2_prefactor_over_the_top_at_300_°C_per_s": "6.1e+12", "log10_rate_constant_per_s": {"rev-vdW-DF2": [11.3, 11.6, 11.8], "r²SCAN+rVV10": [11.7, 11.9, 12.0], "optB88-vdW": [11.6, 11.8, 12.0], "RPBE": [12.4, 12.5, 12.6], "range": [1.1, 0.9, 0.8], "range_without_RPBE": [0.4, 0.3, 0.2]}}, "from_the_gas": {"about": "Of an ideal gas that is trapped at every collision, and then either leaves or takes this step, on 15 sites a nm².", "collisions_per_site_and_s_at_10_Pa": [4700.0, 4200.0, 3900.0], "log10_chance_per_collision": {"rev-vdW-DF2": [0.0, 0.0, 0.0], "r²SCAN+rVV10": [0.0, 0.0, 0.0], "optB88-vdW": [0.0, 0.0, 0.0], "RPBE": [0.0, 0.0, 0.0], "range": [0.0, 0.0, 0.0], "range_without_RPBE": [0.0, 0.0, 0.0]}}}, "in_rev-vdW-DF2": {"apart": {"IrCl3*": "Ir to 2 Si; Cl to 1 Si (×2)"}, "along_the_path": {"before": {"eV_against_the_top_on_the_structures_mesh": -0.13, "parting_Ir1–Cl3_Å": 2.41, "bonded": "Ir to 2 Si; Cl to 1 Si (×2)"}, "top": {"eV_against_the_top_on_the_structures_mesh": 0.0, "parting_Ir1–Cl3_Å": 2.89, "bonded": "Ir to 2 Si; Cl to 1 Si (×2)"}, "after": {"eV_against_the_top_on_the_structures_mesh": -0.54, "parting_Ir1–Cl3_Å": 4.39, "bonded": "Ir to 2 Si; Cl to 1 Si (×2)"}}, "at_the_top": {"bonds_to_the_slab_Å": {"Ir1–Si(l)": [2.25, 2.31], "Cl2–Si(l)": [2.27], "Cl3–Si(l)": [2.11]}, "own_bonds_Å": {"Ir1–Cl2": 2.43, "Ir1–Cl4": 2.32}, "bader_charge_e": -2.07, "bader_charges_e": {"Ir1": -0.44, "Cl2": -0.51, "Cl3": -0.66, "Cl4": -0.46}, "work_function_eV": {"the_layer_alone": 5.23, "with_it": 5.77}, "wavenumbers_cm-1": "102i 33 47 78 84 87 119 132 168 192 292 323", "structure_Å": "Ir1 0.00 0.00 3.56; Cl2 0.89 -2.26 3.60; Cl3 -0.56 2.83 3.73; Cl4 -1.25 -0.23 5.50; Si(l) 1.28 0.72 1.77; Si(l) -1.27 -0.49 1.77; Si(l) 1.31 -3.47 1.73; Si(l) -0.28 3.39 1.72"}}, "doubts": ["Some of these results are doubtful; see the notes after them."], "notes_on_the_results": {"doubts": ["IrCl3* moves an atom of the slab or the layer by 1.36 Å, so it doesn't simply lie on the face as that was cut.", "IrCl3* has a pose 0.33 eV lower in rev-vdW-DF2 that counts as broken, though its Ir–Cl distance is only 3.00 Å, so its energy depends on where a bond is taken to end.", "In rev-vdW-DF2 1 of 5 starts of IrCl3* didn't stay as they were. The lowest of those became IrCl2* + Cl*, 0.33 eV below the given state, which may be short-lived.", "On PET-MAD 101 of 112 starts of IrCl3* broke up, so it may split as it lands. Its state is only the lowest that stayed whole.", "The top moves an atom of the slab or the layer by 1.34 Å, so it doesn't simply lie on the face as that was cut."]}, "run_times": ["a search for a fragment's layers with the learned potential PET-MAD (114 atoms): 1,962 s on 16 vCPUs (AMD EPYC).", "anneals by molecular dynamics, and relaxations with a learned potential, and not DFT (104 atoms): 110 s on one shared H100.", "relaxations with a learned potential, and not DFT (104 atoms): 1 s on one shared H100.", "rev-vdW-DF2 relaxation of a slab in our DFT code, 5 runs (104 atoms): 64 to 109 s each on 16 vCPUs (AMD EPYC).", "rev-vdW-DF2 single point on a slab in our DFT code, with a search for lower electronic states, 4 runs (104 to 108 atoms): 35 to 514 s each on 16 vCPUs (AMD EPYC).", "a search for a fragment's poses with the learned potential PET-MAD (108 atoms): 1,458 s on 16 vCPUs (AMD EPYC).", "a search for a step's saddles with the learned potential PET-MAD (108 atoms): 1,763 s on 16 vCPUs (AMD EPYC).", "rev-vdW-DF2 search for a saddle and its ends in our DFT code, with the learned potential PET-MAD choosing the steps (108 atoms): 2,969 s on 16 vCPUs (Intel Xeon).", "r²SCAN+rVV10 single point on a slab in our DFT code, with a search for lower electronic states, 2 runs (104 to 108 atoms): 284 to 330 s each on 16 vCPUs (AMD EPYC).", "optB88-vdW single point on a slab in our DFT code, with a search for lower electronic states, 2 runs (104 to 108 atoms): 68 to 111 s each on 16 vCPUs (AMD EPYC).", "RPBE single point on a slab in our DFT code, with a search for lower electronic states, 2 runs (104 to 108 atoms): 51 to 87 s each on 16 vCPUs (AMD EPYC, Intel Xeon).", "rev-vdW-DF2 force constants of an adsorbate by finite differences in our DFT code (108 atoms): 698 s on 16 vCPUs (AMD EPYC)."]}